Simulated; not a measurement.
{"material": "amorphous B₀.₅Si₀.₅O₁.₀₇N₀.₄₆ on Ge", "family": "amorphous insulators on silicon, germanium and other cubic channels", "design": {"channel": "Ge", "host": "B", "guest": "Si", "share": 0.5, "nitrogen": 0.3}, "what": "one periodic stack of amorphous B₀.₅Si₀.₅O₁.₀₇N₀.₄₆ and Ge(001), with two interfaces", "formula": "B32Ge88N34O77Si32", "method": "A stack is periodic, with two abrupt interfaces on Ge(001), and has no native oxide, interlayer, hydrogen or fixed charge. The insulator has just enough extra anions to take the electrons of the faces' cut bonds. The insulator was melted and quenched between the faces by the learned potential PET-MAD, with every mass set to 25 u, under restraints that keep the channel whole, its back bonds free of anions, the anions apart and the film unpolarised. Then r²SCAN relaxed it for up to about eight steps at one k-point, with the channel's inner planes held, and lined up the two sides by the potentials at their atoms. The insulator's edges are medians over 6 cells of the glass alone, which PET-MAD quenched and r²SCAN relaxed. They are from PBE0 with 1/ε∞ of exact exchange, in one snapshot of PET-MAD's zero-point and 300 K vibrations. The channel's edges are HSE06's at r²SCAN's lattice, with the valence edge raised as spin–orbit coupling raises r²SCAN's. The code is our DFT code, but for the channel's lattice and spin–orbit shift and the glass's ε∞, which are VASP's.", "check_against_measurements": {"summary": "This method failed its check, against internal photoemission from one group on 12 channels and photoemission from seven groups on silicon. Between channels, a change in the insulator's conduction edge over the channel's valence edge was 0.68 eV off (root mean square), where 0.5 was allowed and predicting no change gives 0.70. A change of insulator was 0.69 eV off for electrons, against 0.64, and 0.87 for holes, against 0.92. Without silica, both were about twice as far off as predicting no change. Against internal photoemission, the conduction edges of insulators other than silica lay 0.5 eV too low on silicon, on average, and 0.5 eV too high on germanium. Barriers for holes were 0.7 eV too high on average, and Al₂O₃'s and HfO₂'s on silicon 0.9 to 2.3 eV too high. Nine of the alloy channels weren't compared, SiGe among them. The channel's gap, which the barrier for electrons subtracts, is unchecked, as are the density, the permittivity and the bonds.", "properties": {}}, "caveats": ["The potential feels no long-range field, and it sets where the ions near the interface end up, and so the interface's dipole. Melting eight pairs again in r²SCAN moved their mean barriers by up to 0.7 eV, and the standard errors leave that out.", "A stack has a gap if r²SCAN gives it over 0.3 eV at its one k-point. The others are averaged in, and the mean is unsound if they are the majority.", "By our own rule, a cell is partly crystallised if its cations' strongest Bragg peak is over half a perfect crystal's. Glassy ones have 0.15 to 0.4 of it, and some lie between.", "The hybrid's gaps of these glasses can miss those of real films by about 2 eV either way. Silica's is 9.9 eV against a measured 8.9 (Afanas'ev and Stesmans, 2000)."], "this_stack": {"electron_barrier_ev": null, "hole_barrier_ev": null, "r2scan_gap_at_one_k_point_ev": 0.069}, "mean_of_all_stacks": {"electron_barrier_ev": null, "hole_barrier_ev": null, "percent_with_a_gap": 0.0}, "partly_crystallised": false, "strongest_bragg_peak_of_the_cations": 0.154, "mean_atom_of_the_channel_faces": {"bonds_to_insulator_anions": 2.0, "bonds_to_insulator_cations": 0.062, "bonds_along_the_face": 0.0, "share_with_under_four_bonds": 0.062}, "largest_force_left_ev_angstrom": 0.107, "quench_ps": 13.8, "structure_from_learned_potential": {"lattice_angstrom": [[11.361, 0.0, 0.0], [0.0, 11.361, 0.0], [0.0, 0.0, 35.019]], "sites_fractional": [["Ge", 0.9946, 0.0268, 0.413], ["Ge", 0.213, 0.2236, 0.4033], ["Ge", 0.0056, 0.5513, 0.3949], ["Ge", 0.2106, 0.7389, 0.4182], ["Ge", 0.5232, 0.0377, 0.3861], ["Ge", 0.7272, 0.2363, 0.41], ["Ge", 0.5289, 0.5293, 0.4057], ["Ge", 0.736, 0.7489, 0.4191], ["Ge", 0.1182, 0.3833, 0.3652], ["Ge", 0.3555, 0.1304, 0.3591], ["Ge", 0.1107, 0.879, 0.3719], ["Ge", 0.3642, 0.6316, 0.3717], ["Ge", 0.6341, 0.3843, 0.3661], ["Ge", 0.8636, 0.1265, 0.3665], ["Ge", 0.6308, 0.864, 0.3657], ["Ge", 0.8533, 0.6593, 0.3615], ["Ge", 0.9953, 0.2515, 0.3259], ["Ge", 0.2397, 0.9891, 0.3248], ["Ge", 0.0008, 0.7603, 0.3243], ["Ge", 0.2529, 0.5014, 0.3264], ["Ge", 0.5016, 0.2579, 0.3254], ["Ge", 0.7485, 0.9972, 0.3248], ["Ge", 0.4925, 0.7481, 0.3265], ["Ge", 0.7562, 0.5041, 0.3239], ["Ge", 0.125, 0.125, 0.2839], ["Ge", 0.375, 0.375, 0.2839], ["Ge", 0.125, 0.625, 0.2839], ["Ge", 0.375, 0.875, 0.2839], ["Ge", 0.625, 0.125, 0.2839], ["Ge", 0.875, 0.375, 0.2839], ["Ge", 0.625, 0.625, 0.2839], ["Ge", 0.875, 0.875, 0.2839], ["Ge", 0.0, 0.0, 0.2433], ["Ge", 0.25, 0.25, 0.2433], ["Ge", 0.0, 0.5, 0.2433], ["Ge", 0.25, 0.75, 0.2433], ["Ge", 0.5, 0.0, 0.2433], ["Ge", 0.75, 0.25, 0.2433], ["Ge", 0.5, 0.5, 0.2433], ["Ge", 0.75, 0.75, 0.2433], ["Ge", 0.125, 0.375, 0.2028], ["Ge", 0.375, 0.125, 0.2028], ["Ge", 0.125, 0.875, 0.2028], ["Ge", 0.375, 0.625, 0.2028], ["Ge", 0.625, 0.375, 0.2028], ["Ge", 0.875, 0.125, 0.2028], ["Ge", 0.625, 0.875, 0.2028], ["Ge", 0.875, 0.625, 0.2028], ["Ge", 0.0, 0.25, 0.1622], ["Ge", 0.25, 0.0, 0.1622], ["Ge", 0.0, 0.75, 0.1622], ["Ge", 0.25, 0.5, 0.1622], ["Ge", 0.5, 0.25, 0.1622], ["Ge", 0.75, 0.0, 0.1622], ["Ge", 0.5, 0.75, 0.1622], ["Ge", 0.75, 0.5, 0.1622], ["Ge", 0.125, 0.125, 0.1217], ["Ge", 0.375, 0.375, 0.1217], ["Ge", 0.125, 0.625, 0.1217], ["Ge", 0.375, 0.875, 0.1217], ["Ge", 0.625, 0.125, 0.1217], ["Ge", 0.875, 0.375, 0.1217], ["Ge", 0.625, 0.625, 0.1217], ["Ge", 0.875, 0.875, 0.1217], ["Ge", 0.003, 0.0007, 0.0783], ["Ge", 0.2565, 0.24, 0.0825], ["Ge", 0.0027, 0.501, 0.0839], ["Ge", 0.2531, 0.747, 0.0796], ["Ge", 0.5133, 0.9882, 0.08], ["Ge", 0.7594, 0.2405, 0.0782], ["Ge", 0.5113, 0.4945, 0.0808], ["Ge", 0.7568, 0.7441, 0.0804], ["Ge", 0.1319, 0.3769, 0.0489], ["Ge", 0.3811, 0.1109, 0.0425], ["Ge", 0.1312, 0.8757, 0.0377], ["Ge", 0.393, 0.6256, 0.0417], ["Ge", 0.6412, 0.3732, 0.0383], ["Ge", 0.8857, 0.1191, 0.0321], ["Ge", 0.6558, 0.8772, 0.0373], ["Ge", 0.8898, 0.6226, 0.0411], ["Ge", 0.0176, 0.2754, 0.0011], ["Ge", 0.2882, 0.9677, 0.9978], ["Ge", 0.9947, 0.761, 0.9983], ["Ge", 0.2784, 0.4748, 0.0104], ["Ge", 0.4841, 0.2605, 0.007], ["Ge", 0.7864, 0.9729, 0.9827], ["Ge", 0.5129, 0.7572, 0.0007], ["Ge", 0.8015, 0.4731, 0.0001], ["B", 0.0648, 0.8689, 0.6333], ["O", 0.5736, 0.3127, 0.8646], ["N", 0.0975, 0.1423, 0.4307], ["Si", 0.0983, 0.8842, 0.7693], ["O", 0.5629, 0.4282, 0.7656], ["B", 0.949, 0.008, 0.923], ["B", 0.4901, 0.7732, 0.8421], ["B", 0.9668, 0.6716, 0.7551], ["B", 0.835, 0.2812, 0.7601], ["O", 0.4092, 0.0653, 0.5641], ["B", 0.4813, 0.4582, 0.7334], ["O", 0.3726, 0.444, 0.7499], ["O", 0.7526, 0.6877, 0.8961], ["N", 0.339, 0.2526, 0.9161], ["B", 0.5876, 0.2473, 0.6223], ["Si", 0.3458, 0.6107, 0.8466], ["B", 0.6882, 0.1587, 0.5054], ["O", 0.6032, 0.7362, 0.4979], ["N", 0.1987, 0.6685, 0.5623], ["O", 0.1968, 0.6453, 0.6592], ["O", 0.1696, 0.5918, 0.8988], ["O", 0.5843, 0.9411, 0.4656], ["O", 0.6094, 0.762, 0.8383], ["O", 0.3618, 0.3495, 0.9944], ["Si", 0.7425, 0.1748, 0.8188], ["Si", 0.823, 0.9747, 0.8595], ["B", 0.4283, 0.4336, 0.54], ["O", 0.8942, 0.3158, 0.6338], ["O", 0.926, 0.9595, 0.6979], ["Si", 0.2007, 0.6227, 0.9432], ["N", 0.9352, 0.2115, 0.7571], ["B", 0.1583, 0.0483, 0.6294], ["Si", 0.0107, 0.3165, 0.6616], ["Si", 0.9489, 0.7577, 0.8244], ["Si", 0.8585, 0.211, 0.4892], ["O", 0.3171, 0.2697, 0.4374], ["O", 0.408, 0.8706, 0.9941], ["N", 0.4248, 0.8477, 0.7333], ["B", 0.4756, 0.7628, 0.7063], ["O", 0.5691, 0.1525, 0.4996], ["O", 0.2767, 0.9886, 0.9472], ["O", 0.7322, 0.232, 0.7771], ["O", 0.9138, 0.9567, 0.4516], ["O", 0.9401, 0.9952, 0.8834], ["O", 0.752, 0.2529, 0.5198], ["O", 0.1216, 0.5466, 0.5136], ["O", 0.5153, 0.2169, 0.9599], ["O", 0.7238, 0.4597, 0.8927], ["O", 0.1825, 0.0922, 0.887], ["Si", 0.715, 0.6557, 0.7087], ["O", 0.879, 0.4704, 0.4138], ["B", 0.5021, 0.5235, 0.604], ["N", 0.0488, 0.9949, 0.6369], ["B", 0.1313, 0.3662, 0.8683], ["B", 0.9212, 0.4591, 0.7266], ["B", 0.1749, 0.7564, 0.5826], ["Si", 0.707, 0.4783, 0.7719], ["Si", 0.2264, 0.3376, 0.9422], ["N", 0.7743, 0.0876, 0.4839], ["N", 0.4716, 0.2275, 0.6186], ["Si", 0.697, 0.3835, 0.8557], ["Si", 0.1416, 0.7823, 0.8518], ["O", 0.4206, 0.2609, 0.7943], ["B", 0.9918, 0.115, 0.7593], ["O", 0.4907, 0.4268, 0.4419], ["B", 0.4011, 0.1479, 0.807], ["N", 0.0176, 0.7843, 0.7415], ["O", 0.9319, 0.5399, 0.9098], ["N", 0.433, 0.7016, 0.8728], ["Si", 0.112, 0.5121, 0.4698], ["O", 0.7094, 0.609, 0.754], ["Si", 0.7102, 0.7904, 0.8687], ["N", 0.2462, 0.8914, 0.7636], ["O", 0.755, 0.5567, 0.9595], ["B", 0.4555, 0.2024, 0.9268], ["O", 0.2001, 0.29, 0.8483], ["B", 0.2639, 0.3284, 0.468], ["O", 0.3786, 0.9141, 0.5171], ["B", 0.1622, 0.5564, 0.5501], ["N", 0.172, 0.0144, 0.4924], ["Si", 0.7744, 0.2383, 0.6359], ["Si", 0.6318, 0.8735, 0.5037], ["N", 0.2333, 0.4858, 0.96], ["O", 0.963, 0.574, 0.7325], ["N", 0.8248, 0.4051, 0.7504], ["O", 0.6175, 0.1302, 0.8362], ["O", 0.8583, 0.0513, 0.9428], ["O", 0.6867, 0.1989, 0.6016], ["O", 0.1928, 0.8644, 0.8853], ["B", 0.5614, 0.6585, 0.4714], ["O", 0.4712, 0.5889, 0.484], ["O", 0.9112, 0.3763, 0.9807], ["O", 0.4815, 0.8898, 0.9101], ["O", 0.1436, 0.2523, 0.9696], ["O", 0.2702, 0.2727, 0.5814], ["B", 0.1917, 0.3489, 0.5949], ["N", 0.152, 0.4632, 0.5786], ["O", 0.9908, 0.1816, 0.5008], ["N", 0.5167, 0.4925, 0.6979], ["B", 0.8233, 0.9737, 0.4779], ["O", 0.6444, 0.9822, 0.957], ["N", 0.6989, 0.9338, 0.8834], ["Si", 0.296, 0.9508, 0.4805], ["N", 0.0164, 0.6984, 0.862], ["Si", 0.0389, 0.5639, 0.8808], ["Si", 0.3921, 0.9126, 0.7775], ["B", 0.0816, 0.6624, 0.6497], ["Si", 0.4227, 0.4026, 0.792], ["O", 0.7034, 0.4701, 0.8185], ["N", 0.0631, 0.8515, 0.8153], ["N", 0.3912, 0.492, 0.8273], ["Si", 0.9508, 0.0653, 0.6673], ["O", 0.5696, 0.9366, 0.5408], ["N", 0.5295, 0.1261, 0.9001], ["N", 0.0194, 0.777, 0.6571], ["O", 0.821, 0.75, 0.7034], ["N", 0.097, 0.6233, 0.435], ["Si", 0.5879, 0.9888, 0.9145], ["O", 0.7913, 0.277, 0.8477], ["Si", 0.1787, 0.9785, 0.9144], ["N", 0.4594, 0.4841, 0.5724], ["B", 0.5012, 0.6118, 0.6757], ["B", 0.4502, 0.9754, 0.5421], ["O", 0.8754, 0.838, 0.9753], ["N", 0.2609, 0.0861, 0.6234], ["Si", 0.1203, 0.1446, 0.482], ["O", 0.2302, 0.4434, 0.4577], ["Si", 0.4363, 0.755, 0.9202], ["N", 0.1214, 0.3656, 0.633], ["B", 0.0975, 0.479, 0.6152], ["O", 0.5316, 0.707, 0.9514], ["O", 0.7761, 0.8818, 0.4989], ["O", 0.31, 0.7159, 0.9388], ["N", 0.3973, 0.6913, 0.682], ["O", 0.7424, 0.5375, 0.6826], ["Si", 0.9458, 0.8176, 0.6987], ["N", 0.6576, 0.3193, 0.6537], ["O", 0.8238, 0.0575, 0.8224], ["O", 0.3602, 0.1305, 0.8432], ["O", 0.8287, 0.8313, 0.8401], ["B", 0.4561, 0.4696, 0.4767], ["O", 0.0907, 0.6879, 0.9638], ["O", 0.1313, 0.3592, 0.907], ["Si", 0.792, 0.5613, 0.9156], ["O", 0.43, 0.8373, 0.8158], ["N", 0.6089, 0.646, 0.4327], ["N", 0.5932, 0.1363, 0.4216], ["N", 0.5842, 0.7089, 0.6962], ["O", 0.1462, 0.8441, 0.6044], ["O", 0.0321, 0.5738, 0.6292], ["N", 0.5516, 0.5598, 0.6368], ["O", 0.3909, 0.0427, 0.4561], ["O", 0.9967, 0.4238, 0.4669], ["O", 0.0551, 0.9759, 0.9378], ["O", 0.4222, 0.0516, 0.7838], ["O", 0.195, 0.2642, 0.4924], ["O", 0.8229, 0.1126, 0.6544], ["O", 0.2336, 0.8103, 0.6983], ["B", 0.2972, 0.8497, 0.7283], ["B", 0.9025, 0.3971, 0.4434], ["Si", 0.6289, 0.4581, 0.6665], ["O", 0.2361, 0.6897, 0.8326], ["Si", 0.274, 0.1938, 0.8743], ["Si", 0.362, 0.1613, 0.5974], ["O", 0.917, 0.6661, 0.7912], ["O", 0.9783, 0.399, 0.6987], ["O", 0.0542, 0.0211, 0.7614], ["O", 0.2779, 0.8276, 0.454], ["B", 0.2772, 0.7125, 0.6786], ["N", 0.4067, 0.394, 0.505], ["B", 0.5705, 0.1893, 0.8674], ["N", 0.8338, 0.2921, 0.4483], ["O", 0.0281, 0.1822, 0.6781], ["O", 0.0644, 0.4542, 0.8516], ["Si", 0.5299, 0.0737, 0.4625]]}, "structure_after_r2scan": {"lattice_angstrom": [[11.361, 0.0, 0.0], [0.0, 11.361, 0.0], [0.0, 0.0, 35.019]], "sites_fractional": [["Ge", 0.0006, 0.0304, 0.4146], ["Ge", 0.2196, 0.236, 0.4057], ["Ge", 0.0024, 0.5528, 0.3958], ["Ge", 0.2122, 0.7334, 0.4164], ["Ge", 0.4996, 0.0386, 0.3945], ["Ge", 0.7314, 0.2347, 0.4097], ["Ge", 0.536, 0.5368, 0.4051], ["Ge", 0.7368, 0.7552, 0.4202], ["Ge", 0.1176, 0.3871, 0.3657], ["Ge", 0.3533, 0.1414, 0.3589], ["Ge", 0.1129, 0.8802, 0.3722], ["Ge", 0.3668, 0.6323, 0.3708], ["Ge", 0.6381, 0.3862, 0.3663], ["Ge", 0.8665, 0.1252, 0.3666], ["Ge", 0.6213, 0.8712, 0.3685], ["Ge", 0.8515, 0.6628, 0.3616], ["Ge", 0.9976, 0.2517, 0.3262], ["Ge", 0.2425, 0.9928, 0.3252], ["Ge", 0.0017, 0.7603, 0.3245], ["Ge", 0.2535, 0.5015, 0.3263], ["Ge", 0.5043, 0.2601, 0.3253], ["Ge", 0.746, 0.9956, 0.3261], ["Ge", 0.4946, 0.7515, 0.3268], ["Ge", 0.759, 0.5056, 0.3238], ["Ge", 0.125, 0.125, 0.2839], ["Ge", 0.375, 0.375, 0.2839], ["Ge", 0.125, 0.625, 0.2839], ["Ge", 0.375, 0.875, 0.2839], ["Ge", 0.625, 0.125, 0.2839], ["Ge", 0.875, 0.375, 0.2839], ["Ge", 0.625, 0.625, 0.2839], ["Ge", 0.875, 0.875, 0.2839], ["Ge", 0.0, 0.0, 0.2433], ["Ge", 0.25, 0.25, 0.2433], ["Ge", 0.0, 0.5, 0.2433], ["Ge", 0.25, 0.75, 0.2433], ["Ge", 0.5, 0.0, 0.2433], ["Ge", 0.75, 0.25, 0.2433], ["Ge", 0.5, 0.5, 0.2433], ["Ge", 0.75, 0.75, 0.2433], ["Ge", 0.125, 0.375, 0.2028], ["Ge", 0.375, 0.125, 0.2028], ["Ge", 0.125, 0.875, 0.2028], ["Ge", 0.375, 0.625, 0.2028], ["Ge", 0.625, 0.375, 0.2028], ["Ge", 0.875, 0.125, 0.2028], ["Ge", 0.625, 0.875, 0.2028], ["Ge", 0.875, 0.625, 0.2028], ["Ge", 0.0, 0.25, 0.1622], ["Ge", 0.25, 0.0, 0.1622], ["Ge", 0.0, 0.75, 0.1622], ["Ge", 0.25, 0.5, 0.1622], ["Ge", 0.5, 0.25, 0.1622], ["Ge", 0.75, 0.0, 0.1622], ["Ge", 0.5, 0.75, 0.1622], ["Ge", 0.75, 0.5, 0.1622], ["Ge", 0.125, 0.125, 0.1217], ["Ge", 0.375, 0.375, 0.1217], ["Ge", 0.125, 0.625, 0.1217], ["Ge", 0.375, 0.875, 0.1217], ["Ge", 0.625, 0.125, 0.1217], ["Ge", 0.875, 0.375, 0.1217], ["Ge", 0.625, 0.625, 0.1217], ["Ge", 0.875, 0.875, 0.1217], ["Ge", 0.0005, 0.0014, 0.0785], ["Ge", 0.2548, 0.2407, 0.0827], ["Ge", 0.001, 0.501, 0.0841], ["Ge", 0.2513, 0.7474, 0.0798], ["Ge", 0.5092, 0.9891, 0.0794], ["Ge", 0.7585, 0.2401, 0.0785], ["Ge", 0.5082, 0.4951, 0.0806], ["Ge", 0.7545, 0.7447, 0.0803], ["Ge", 0.1272, 0.3746, 0.0488], ["Ge", 0.3733, 0.1089, 0.0412], ["Ge", 0.124, 0.8719, 0.0379], ["Ge", 0.3837, 0.6219, 0.0408], ["Ge", 0.6358, 0.3693, 0.0383], ["Ge", 0.8781, 0.1145, 0.0317], ["Ge", 0.6441, 0.8695, 0.0363], ["Ge", 0.8828, 0.618, 0.041], ["Ge", 0.0091, 0.2724, 0.0027], ["Ge", 0.2771, 0.9634, 0.997], ["Ge", 0.9859, 0.7555, 0.9991], ["Ge", 0.2706, 0.4706, 0.0095], ["Ge", 0.4788, 0.2572, 0.0068], ["Ge", 0.7715, 0.9638, 0.9837], ["Ge", 0.4992, 0.7523, 0.9994], ["Ge", 0.7925, 0.4694, 0.0001], ["B", 0.0317, 0.8491, 0.6288], ["O", 0.5517, 0.3008, 0.8632], ["N", 0.1012, 0.15, 0.4306], ["Si", 0.0723, 0.87, 0.7668], ["O", 0.5371, 0.4113, 0.7638], ["B", 0.9317, 0.9944, 0.9232], ["B", 0.4701, 0.7623, 0.8403], ["B", 0.9392, 0.6573, 0.7531], ["B", 0.8099, 0.266, 0.7579], ["O", 0.4044, 0.0515, 0.5633], ["B", 0.4537, 0.4416, 0.7315], ["O", 0.346, 0.4307, 0.7488], ["O", 0.7328, 0.6779, 0.8952], ["N", 0.3238, 0.2427, 0.9159], ["B", 0.561, 0.2288, 0.6221], ["Si", 0.3261, 0.6002, 0.8448], ["B", 0.7002, 0.1556, 0.5079], ["O", 0.6227, 0.7282, 0.5008], ["N", 0.2056, 0.6517, 0.5633], ["O", 0.1669, 0.6272, 0.6577], ["O", 0.1482, 0.5835, 0.8987], ["O", 0.6054, 0.9346, 0.4686], ["O", 0.5899, 0.7545, 0.8375], ["O", 0.3605, 0.3507, 0.9951], ["Si", 0.7226, 0.1634, 0.818], ["Si", 0.8059, 0.9639, 0.8591], ["B", 0.4051, 0.4132, 0.5354], ["O", 0.8662, 0.3006, 0.6313], ["O", 0.9009, 0.9442, 0.6947], ["Si", 0.1853, 0.6136, 0.9425], ["N", 0.9102, 0.1968, 0.7546], ["B", 0.1325, 0.0253, 0.624], ["Si", 0.9837, 0.3013, 0.6589], ["Si", 0.9272, 0.7445, 0.8228], ["Si", 0.8682, 0.2088, 0.4893], ["O", 0.3279, 0.2607, 0.4403], ["O", 0.4001, 0.871, 0.9945], ["N", 0.3989, 0.8297, 0.731], ["B", 0.4478, 0.7443, 0.7034], ["O", 0.58, 0.1465, 0.5023], ["O", 0.2605, 0.9724, 0.9461], ["O", 0.7092, 0.2167, 0.7759], ["O", 0.9257, 0.9565, 0.4539], ["O", 0.9223, 0.9815, 0.8835], ["O", 0.7645, 0.2514, 0.5209], ["O", 0.129, 0.5372, 0.5125], ["O", 0.5028, 0.2102, 0.9595], ["O", 0.7003, 0.4521, 0.8904], ["O", 0.1664, 0.0815, 0.8871], ["Si", 0.687, 0.6402, 0.7052], ["O", 0.8771, 0.4712, 0.4148], ["B", 0.4721, 0.4988, 0.6009], ["N", 0.0218, 0.9764, 0.633], ["B", 0.1143, 0.3559, 0.8681], ["B", 0.8939, 0.4444, 0.724], ["B", 0.1539, 0.7361, 0.5799], ["Si", 0.6807, 0.4633, 0.7692], ["Si", 0.2109, 0.3296, 0.9415], ["N", 0.784, 0.0845, 0.4857], ["N", 0.4448, 0.2058, 0.6199], ["Si", 0.6735, 0.3738, 0.8537], ["Si", 0.1199, 0.7707, 0.85], ["O", 0.3951, 0.2464, 0.7924], ["B", 0.9664, 0.1001, 0.7565], ["O", 0.4878, 0.4301, 0.4385], ["B", 0.3777, 0.1334, 0.8056], ["N", 0.9889, 0.7704, 0.7396], ["O", 0.9103, 0.5273, 0.9082], ["N", 0.4136, 0.6911, 0.8712], ["Si", 0.1181, 0.5052, 0.4686], ["O", 0.6817, 0.593, 0.7507], ["Si", 0.69, 0.7813, 0.8681], ["N", 0.2206, 0.8743, 0.7615], ["O", 0.7386, 0.544, 0.9585], ["B", 0.4414, 0.1941, 0.9268], ["O", 0.1836, 0.2788, 0.8486], ["B", 0.2862, 0.3326, 0.4724], ["O", 0.3952, 0.9144, 0.5114], ["B", 0.1616, 0.5427, 0.5501], ["N", 0.1931, 0.0203, 0.4863], ["Si", 0.7482, 0.2215, 0.6338], ["Si", 0.6476, 0.8662, 0.5071], ["N", 0.2214, 0.477, 0.9593], ["O", 0.9347, 0.5595, 0.7306], ["N", 0.7985, 0.3894, 0.748], ["O", 0.5977, 0.1177, 0.8354], ["O", 0.8417, 0.0391, 0.9431], ["O", 0.6574, 0.183, 0.5997], ["O", 0.171, 0.853, 0.8837], ["B", 0.5833, 0.646, 0.4752], ["O", 0.51, 0.5626, 0.4907], ["O", 0.9032, 0.3727, 0.9817], ["O", 0.4658, 0.879, 0.9086], ["O", 0.1331, 0.2457, 0.9703], ["O", 0.2484, 0.2517, 0.581], ["B", 0.1712, 0.3325, 0.5938], ["N", 0.1392, 0.4475, 0.5772], ["O", 0.0004, 0.1767, 0.5007], ["N", 0.49, 0.4746, 0.6962], ["B", 0.8354, 0.9712, 0.4805], ["O", 0.6275, 0.9715, 0.9568], ["N", 0.682, 0.9242, 0.8831], ["Si", 0.3099, 0.945, 0.4753], ["N", 0.9957, 0.6859, 0.8604], ["Si", 0.0193, 0.5532, 0.8802], ["Si", 0.3669, 0.896, 0.7748], ["B", 0.0528, 0.645, 0.6468], ["Si", 0.3983, 0.3884, 0.7904], ["O", 0.6782, 0.4583, 0.816], ["N", 0.0406, 0.8386, 0.8134], ["N", 0.3698, 0.4801, 0.8257], ["Si", 0.9264, 0.0487, 0.6637], ["O", 0.5751, 0.9273, 0.5429], ["N", 0.5126, 0.1166, 0.8999], ["N", 0.9904, 0.7595, 0.6542], ["O", 0.7932, 0.7352, 0.7009], ["N", 0.0993, 0.621, 0.4346], ["Si", 0.5715, 0.9789, 0.9143], ["O", 0.7691, 0.2679, 0.8464], ["Si", 0.1611, 0.9657, 0.9136], ["N", 0.4342, 0.4554, 0.5686], ["B", 0.4707, 0.5925, 0.6732], ["B", 0.456, 0.968, 0.5411], ["O", 0.8643, 0.8294, 0.977], ["N", 0.2387, 0.0547, 0.6187], ["Si", 0.1324, 0.1509, 0.4814], ["O", 0.2328, 0.4377, 0.4539], ["Si", 0.4202, 0.7443, 0.9185], ["N", 0.0951, 0.349, 0.6305], ["B", 0.0759, 0.4633, 0.6124], ["O", 0.5151, 0.6993, 0.9506], ["O", 0.7922, 0.8807, 0.5035], ["O", 0.2943, 0.7069, 0.9377], ["N", 0.3672, 0.671, 0.6804], ["O", 0.7144, 0.5213, 0.6794], ["Si", 0.919, 0.8016, 0.696], ["N", 0.6313, 0.3007, 0.6526], ["O", 0.8073, 0.0488, 0.8226], ["O", 0.3434, 0.1189, 0.8428], ["O", 0.809, 0.8208, 0.8393], ["B", 0.4651, 0.4612, 0.475], ["O", 0.0786, 0.6794, 0.9646], ["O", 0.1147, 0.3507, 0.9069], ["Si", 0.7711, 0.5503, 0.9142], ["O", 0.4091, 0.8209, 0.8128], ["N", 0.6157, 0.6457, 0.4348], ["N", 0.6043, 0.1338, 0.4229], ["N", 0.5558, 0.6914, 0.6923], ["O", 0.0997, 0.8214, 0.5971], ["O", 0.0072, 0.5578, 0.6248], ["N", 0.5192, 0.5357, 0.6338], ["O", 0.4201, 0.0273, 0.4479], ["O", 0.0006, 0.4194, 0.4657], ["O", 0.0386, 0.9637, 0.9377], ["O", 0.394, 0.0357, 0.7827], ["O", 0.2025, 0.268, 0.4944], ["O", 0.7976, 0.0954, 0.6511], ["O", 0.2056, 0.7932, 0.6964], ["B", 0.2711, 0.8314, 0.7261], ["B", 0.9054, 0.3945, 0.443], ["Si", 0.6006, 0.4405, 0.6644], ["O", 0.2152, 0.6783, 0.8313], ["Si", 0.2586, 0.1824, 0.8742], ["Si", 0.3382, 0.1399, 0.5959], ["O", 0.8914, 0.6533, 0.7899], ["O", 0.9508, 0.3845, 0.6959], ["O", 0.0301, 0.0065, 0.7584], ["O", 0.2902, 0.8215, 0.4506], ["B", 0.2474, 0.6939, 0.677], ["N", 0.3903, 0.3853, 0.498], ["B", 0.5507, 0.1775, 0.8664], ["N", 0.8391, 0.2879, 0.4481], ["O", 0.0009, 0.1662, 0.6752], ["O", 0.0471, 0.4426, 0.8514], ["Si", 0.5561, 0.0676, 0.4641]]}, "definitions": "The barrier for holes is the channel's valence edge less the insulator's, and that for electrons is the insulator's conduction edge less the channel's. By our own rule, the glass's valence edge passes over one filled level for every 20 anions, which in oxides usually puts it 0.2 to 0.7 eV under the highest, and with nitrogen can put it further. Its conduction edge passes over up to as many empty levels that are spread over fewer than ten atoms.", "notes_on_the_results": {"why_null": "Most of this design's stacks have no gap, so charge can cross their interfaces and pin the line-up. The mean barriers are left null, as are those of each stack with no gap."}, "run_times": ["r²SCAN and HSE06 on the channel's crystal in our DFT code (8 atoms): 44 s on 16 vCPUs (Intel Xeon).", "melt, quench and vibrations of the glass with PET-MAD, 6 runs (126 atoms): 2,983 to 3,091 s each on 4 vCPUs (AMD EPYC).", "r²SCAN relaxation of the glass in our DFT code, 6 runs (126 atoms): 103 to 476 s each on 16 vCPUs (AMD EPYC).", "levels of the glass in our DFT code, once with HSE06 and twice with dielectric-dependent PBE0, 6 runs (126 atoms): 282 to 423 s each on 16 vCPUs (AMD EPYC, Intel Xeon).", "melt and quench of the insulator on the channel with PET-MAD, 10 runs (263 atoms): 707 to 1,778 s each on 16 vCPUs (AMD EPYC, Intel Xeon).", "r²SCAN relaxation of the stack in our DFT code, 10 runs (263 atoms): 306 to 1,184 s each on 16 vCPUs (AMD EPYC, Intel Xeon)."]}